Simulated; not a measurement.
{"formula": "Cs6AgBr5", "space_group": "C2/m", "property": "Bader charges", "method": {"name": "r²SCAN+rVV10, with Bader's analysis of the density", "program": "our DFT code", "known_error": "In our tests on over 100 crystals, our DFT code's and VASP's mean charges of an element differed by 0.01 e in the median, and by about 0.3 e at most, in perchlorates, where our DFT code's match a calculation with all the electrons."}, "notes": ["A Bader charge is not an oxidation state: in a salt it's usually smaller, and in an alloy it also counts how the atoms share the space.", "Our own script averages the atoms' charges, and gives any maximum of the density on a bond between two like atoms of a non-metal or metalloid to those atoms.", "The remaining notes are on the crystal's structure and ground state.", "r²SCAN+rVV10 puts Cu's and Ag's filled d levels too high, so such a compound's gap is typically 1 to 2 eV too narrow, and can close."], "structure": {"cell": {"a": 8.889, "b": 15.398, "c": 8.888, "beta": 109.47}, "sites": [["Cs", "4i", 0.2551, 0, 0.7477], ["Cs", "8j", 0.2459, 0.3304, 0.7467], ["Ag", "2a", 0, 0, 0], ["Br", "2d", 0, 0.5, 0.5], ["Br", "4g", 0, 0.3329, 0], ["Br", "4h", 0, 0.1646, 0.5]], "relaxed_in": "r²SCAN+rVV10", "starting_structure": "a calculated one from the Alexandria database"}, "values": {"mean_charges_e": {"Cs": 0.82, "Ag": -0.71, "Br": -0.84}, "mean_basin_volumes_Å3": {"Cs": 41.7, "Ag": 54.5, "Br": 49.0}}, "ground_state": {"method": "r²SCAN+rVV10", "program": "our DFT code", "energy_above_hull_meV_per_atom": 78, "magnetic_order": "none"}, "notes_on_the_results": {"notes": ["The basins leave out 4% of the cell, where the density is under 0.001 electrons per bohr³."]}, "run_times": {"this_property": ["Our DFT code, r²SCAN+rVV10 single point with Bader charges (12 atoms, 80 k-points): 19 s on 16 vCPUs (Intel Xeon)."]}}